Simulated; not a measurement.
{"formula": "LaY2Al", "space_group": "Amm2", "property": "magnetic ground state among collinear orders", "method": {"name": "r²SCAN", "program": "dft", "known_error": "On metals with no moment on V to Ni or in an f shell in our tests, it told rightly whether a magnet has a net moment or is an antiferromagnet in 4 of 7, gave moments to 7 of 18 that have no magnetic order, and made weak magnets' moments several times too large. Its competing phases and elements may have used any of our builds. Put on one zero, their energies agreed within 0.13 meV per atom in nine of ten, but about one magnetic run in fifty ended in another state."}, "notes": ["The moments are spins alone, and a site's is that within a sphere whose radius is about 0.4 of its atom's shortest bond.", "A label such as Y2 counts that element's sites, in the structure's order.", "The polarisation is averaged over about 0.1 eV."], "caution": "Some of these results are doubtful; see the notes after them.", "values": {"magnetic_order": "ferromagnetic", "kind_of_order_is_decided_in_this_method": false, "net_moment_μB_per_formula_unit": 0.26, "magnetisation_T": 0.026, "site_moments_μB": {"Y2": 0.1, "Y3": 0.08}, "spin_polarisation_at_fermi_level_percent": 0, "list_of_orders": [{"order": "parallel spins", "energy_meV_per_magnetic_atom": 0}, {"order": "no moments", "energy_meV_per_magnetic_atom": 1.9}]}, "structure": {"cell": {"a": 5.372, "b": 6.942, "c": 12.246}, "sites": [["La", "4d", 0, 0.2198, 0], ["Y", "2a", 0, 0, 0.2405], ["Y", "2b", 0.5, 0, 0.5934], ["Y", "4e", 0.5, 0.2352, 0.8316], ["Al", "2a", 0, 0, 0.7471], ["Al", "2b", 0.5, 0, 0.0948]], "relaxed_in": "r²SCAN", "starting_structure": "a calculated one from the Alexandria database"}, "ground_state": {"method": "r²SCAN", "program": "dft", "energy_above_hull_meV_per_atom": 53}, "notes_on_the_results": {"notes": ["By their coarse meshes of k-points, the list's energies can be several meV off.", "Another structure of this formula, one from Alexandria in space group P4/mmm, lies 8 meV per atom below the crystal.", "The magnetic order is undecided, since the lowest states are too close to rank with confidence. The values are for one of them. DFT often gives a metal weak moments that the real one lacks, so this one's may not be real.", "This is the lowest state found from eight collinear starts. The list's distances and energies, per magnetic atom, are from rougher runs with fewer k-points, on the structure relaxed from parallel spins. With the two compared states relaxed and with the full k-points, the best other state lies 0.7 meV per magnetic atom higher. The atoms that count as magnetic here are 3/4 of the Y."]}}